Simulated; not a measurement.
{"formula": "AgPd2O3", "space_group": "P-3m1", "property": "Bader charges", "method": {"name": "r²SCAN, with Bader's analysis of the density", "program": "our DFT code", "known_error": "In our tests on over 100 crystals, our DFT code's and VASP's mean charges of an element differed by 0.01 e in the median, and by about 0.3 e at most, in perchlorates, where our DFT code's match a calculation with all the electrons."}, "notes": ["Sites are numbered by element in the order of the structure's list, and are given only where an element's atoms differ by 0.05 e or more.", "A Bader charge is not an oxidation state: in a salt it's usually smaller, and in an alloy it also counts how the atoms share the space.", "Our own script averages the atoms' charges, and gives any maximum of the density on a bond between two like atoms of a non-metal or metalloid to those atoms.", "The remaining notes are on the crystal's structure and ground state.", "r²SCAN puts Cu's and Ag's filled d levels too high, so such a compound's gap is typically 0.8 to 1.5 eV too narrow, and can close."], "structure": {"cell": {"a": 6.131, "c": 4.912}, "sites": [["Ag", "2d", "1/3", "2/3", 0.4412], ["Pd", "1a", 0, 0, 0], ["Pd", "3e", 0.5, 0, 0], ["O", "6i", 0.17, 0.83, 0.7986]], "relaxed_in": "r²SCAN", "starting_structure": "a calculated one from the Alexandria database"}, "values": {"mean_charges_e": {"Ag": 0.58, "Pd": 1.01, "O": -0.87}, "charges_of_unlike_sites_e": {"Pd1": 1.42, "Pd2": 0.87}, "mean_basin_volumes_Å3": {"Ag": 18.5, "Pd": 13.2, "O": 11.7}}, "ground_state": {"method": "r²SCAN", "program": "our DFT code", "energy_above_hull_meV_per_atom": 54, "magnetic_order": "none"}, "run_times": {"this_property": ["Our DFT code, r²SCAN single point with Bader charges (12 atoms, 252 k-points): 16 s on 4 vCPUs (AMD EPYC)."]}}